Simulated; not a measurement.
{"formula": "Zr2Zn2Ga", "space_group": "C2/m", "property": "Bader charges", "method": {"name": "r²SCAN, with Bader's analysis of the density", "program": "our DFT code", "known_error": "In our tests on over 100 crystals, our DFT code's and VASP's mean charges of an element differed by 0.01 e in the median, and by about 0.3 e at most, in perchlorates, where our DFT code's match a calculation with all the electrons."}, "notes": ["Sites are numbered by element in the order of the structure's list, and are given only where an element's atoms differ by 0.05 e or more.", "A Bader charge is not an oxidation state: in a salt it's usually smaller, and in an alloy it also counts how the atoms share the space.", "Our own script averages the atoms' charges, and gives any maximum of the density on a bond between two like atoms of a non-metal or metalloid to those atoms.", "Electrons between the atoms, as in an electride, count as an atom's unless the density has a maximum there."], "structure": {"cell": {"a": 10.093, "b": 4.112, "c": 9.643, "beta": 116.59}, "sites": [["Zr", "4i", 0.005, 0, 0.3214], ["Zr", "4i", 0.1815, 0, 0.0923], ["Zn", "4i", 0.3624, 0, 0.4391], ["Zn", "4i", 0.4721, 0, 0.1136], ["Ga", "4i", 0.2774, 0, 0.6678]], "relaxed_in": "r²SCAN", "starting_structure": "a calculated one from the Alexandria database"}, "values": {"mean_charges_e": {"Zr": 1.35, "Zn": -0.93, "Ga": -0.84}, "charges_of_unlike_sites_e": {"Zr1": 1.39, "Zr2": 1.31, "Zn1": -0.55, "Zn2": -1.31}, "mean_basin_volumes_Å3": {"Zr": 16.5, "Zn": 18.5, "Ga": 19.3}}, "ground_state": {"method": "r²SCAN", "program": "our DFT code", "energy_above_hull_meV_per_atom": 77, "magnetic_order": "none"}, "run_times": {"this_property": ["Our DFT code, r²SCAN single point with Bader charges (10 atoms, 540 k-points): 32 s on 16 vCPUs (Intel Xeon)."]}}